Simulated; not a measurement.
{"formula": "Ca3ZnGa2", "space_group": "Cmmm", "property": "plasma frequency and Fermi velocity", "method": {"name": "r²SCAN", "program": "The DFT code and BoltzTraP2 26.3.1", "known_error": "In our tests on 28 metals, its plasma frequencies missed the measured ones by 13% in the median and were mostly too high, most of all in the magnets Fe and FeSn, at 1.7 and 2.6 times the measured."}, "notes": ["BoltzTraP2 interpolated the bands from 1573 irreducible k-points. The sums over the Fermi surface are at 300 K, without spin–orbit coupling. The plasma frequency is Drude's, unscreened. All electrons are taken to have one mean free path λ, which isn't calculated. Correlations that make electrons heavier are left out."], "structure": {"cell": {"a": 5.181, "b": 15.55, "c": 3.622}, "sites": [["Ca", "2a", 0, 0, 0], ["Ca", "4i", 0, 0.333, 0], ["Zn", "2c", 0.5, 0, 0.5], ["Ga", "4j", 0, 0.1656, 0.5]], "relaxed_in": "r²SCAN", "starting_structure": "a calculated one from the Alexandria database"}, "values": {"plasma_frequency_eV": 5.99, "rms_fermi_velocity_1e5_m_per_s": 8.3, "resistivity_times_mean_free_path_1e-16_ohm_m2": 11.8, "lowest_plasma_frequency_eV": 5.89, "highest_plasma_frequency_eV": 6.06, "resistivity_times_mean_free_path_along_best_axis_1e-16_ohm_m2": 11.5, "resistivity_times_mean_free_path_along_worst_axis_1e-16_ohm_m2": 12.3}, "ground_state": {"method": "r²SCAN", "program": "dft", "energy_above_hull_meV_per_atom": 52, "magnetic_order": "none"}, "notes_on_the_results": {"notes": ["The plasma frequency is 6.06 eV along c, 6.01 along a and 5.89 along b, with a root mean square of 5.99. On their own k-mesh, these sums have 0.48 states per eV and atom at the Fermi level.", "The resistivity times λ is 11.5 × 10⁻¹⁶ Ω m² along c, 11.5 along a and 12.3 along b, with a harmonic mean of 11.8."]}, "run_times": {"this_property": ["r²SCAN single point with band energies (6 atoms, 320 k-points, bands at 100 k-points): 31 s on 4 vCPUs (Intel Xeon).", "r²SCAN single point with band energies, 6 runs (6 atoms, 320 k-points): from 8 s (bands at 238 k-points) to 25 s (bands at 1,573 k-points) on 16 vCPUs (Intel Xeon), summing to 70 s.", "BoltzTraP2, band interpolation and Boltzmann transport, 4 runs (6 atoms, 5 bands): from 10 s (602 irreducible k-points) to 19 s (1,573 irreducible k-points) on 4 vCPUs (AMD EPYC), summing to 54 s.", "Together these used 24 vCPU-minutes."]}}